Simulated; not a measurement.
{"formula": "TlFe(PO4)2", "space_group": "I-4m2", "property": "refractive index and optical absorption", "method": {"name": "r²SCAN+U by independent particles, moved to HSE06's gap, without excitons, local fields, phonons or spin–orbit coupling", "program": "dft", "known_error": "We have no test on magnets, and in our tests on 54 other crystals with direct gaps over 1.2 eV, it missed the refractive index measured below the gap by 3% on average."}, "notes": ["In a magnet one shift for all transitions is crude, and those within an ion's own shell, which colour many such crystals, are missing. If p, d or f levels of Tl form a band edge, spin–orbit coupling mixes them, which can brighten a weak or forbidden transition, though not one that parity forbids.", "The onsets share the error of HSE06's gap. In our tests on 44 magnetic insulators of 3d metals, HSE06 missed the measured gap, mostly an edge of absorption, by 0.7 eV on average, and was usually too wide.", "The remaining notes are on the crystal's structure and ground state.", "In our tests on oxides, the gap in r²SCAN with a U missed measured ones by 0.5 eV on average, and was about as often too wide as too narrow.", "r²SCAN+U can choose the wrong magnetic order, or give one to a crystal that really has none."], "caution": "Some of these results are doubtful; see the notes after them.", "values": {"refractive_index_at_long_wavelengths": 1.95, "electronic_permittivity": 3.81, "refractive_index_at_589_nm": 2.02, "refractive_index_at_589_nm_by_polarisation": {"across c": 1.98, "along c": 2.11}, "birefringence_at_long_wavelengths": 0.117, "birefringence_at_589_nm": 0.135, "abbe_number": 16, "onset_of_direct_absorption_at_1_per_μm_eV": 3.49, "onset_above_band_gap_eV": 0.13, "onset_of_direct_absorption_at_10_per_μm_eV": 3.64, "direct_absorption_at_589_nm_per_μm": 0, "efficiency_of_an_ideal_solar_cell_0.5_μm_thick_by_direct_absorption_percent": 1.3}, "structure": {"cell": {"a": 6.696, "c": 5.847}, "sites": [["Tl", "2a", 0, 0, 0], ["Fe", "2c", 0, 0.5, 0.25], ["P", "2b", 0, 0, 0.5], ["P", "2d", 0, 0.5, 0.75], ["O", "8i", 0.1833, 0, 0.6619], ["O", "8i", 0.3283, 0, 0.0753]], "relaxed_in": "r²SCAN+U (U = 2.5 eV on Fe)", "starting_structure": "a calculated one from the Alexandria database"}, "ground_state": {"method": "r²SCAN+U", "program": "dft", "energy_above_hull_meV_per_atom": 92, "magnetic_order": "antiferromagnetic"}, "notes_on_the_results": {"notes": ["Every transition is moved up by 1.13 eV, which makes the least direct gap 3.37 eV, as in HSE06. That is also its band gap.", "The transition across r²SCAN+U's least direct gap is forbidden or nearly so: its Kane energy 2|p|²/m is under 0.01 eV. The first transition at that point whose mean Kane energy is 1 eV or more lies 2.35 eV higher.", "The polarisations' onsets lie close together: their spread, from where one reaches 1 per μm to where all do, is 0.07 eV.", "Up to 10 eV, the mean ε₂, smoothed by 0.1 eV, has peaks of 3.5 at 4.0 eV, 2.5 at 6.1 eV, 1.2 at 7.9 eV and 1.6 at 9.5 eV.", "The order of its spins splits polarisations that the given structure makes alike, so the spread of the onsets is unsure, and the birefringence may owe something to that order."]}, "run_times": {"this_property": ["HSE06 single point (24 atoms, 32 k-points, spin-polarised): 37 s on 16 vCPUs (Intel Xeon).", "r²SCAN+U single point with independent-particle optics (24 atoms, 144 k-points, 72-point k-mesh for the optics, 159 bands, k·p interpolation between the k-points, spin-polarised): 78 s on 16 vCPUs (Intel Xeon).", "r²SCAN+U single point with independent-particle optics (24 atoms, 144 k-points, 1 k-point for the optics, 43 empty bands, spin-polarised): 51 s on 16 vCPUs (Intel Xeon).", "Together these used 44 vCPU-minutes."]}}